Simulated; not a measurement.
{"formula": "FrSmZnSe3", "space_group": "Cmcm", "property": "relaxed structure and formation energy", "method": {"name": "r²SCAN+rVV10", "program": "our DFT code", "known_error": "On compounds with a large volume per atom in our tests, it missed measured formation enthalpies by 0.06 eV per atom and volumes by 1.7% on average."}, "notes": ["DFT took every step of the relaxation. No distortion of lower symmetry was looked for, except any that an order of spins or orbitals brings, so the crystal may be unstable against one.", "The values with spin–orbit coupling rest on a further run, with no atom moved. All the others leave it out.", "The hull is built from a list of measured and predicted phases of these elements, in the same method. Most of those were relaxed by a learned potential and then loosely by DFT, which in a few left the potential's cell as it was.", "A label such as Se1 counts that element's sites, in the structure's order.", "Our list of phases has no other structure of this formula, so none was compared.", "Nearly all the compounds of Fr from which the hull is built are copies of like elements' compounds, so a missing competing phase is likelier than usual.", "Sm is calculated as trivalent, with its 4f electrons held in the core, so their moment and levels are left out. Its PAW file is pslibrary's, regenerated with an added f projector that was set by agreement with VASP.", "Holding 4f in the core leaves false steps in formation energy from one lanthanide to the next. The energy above the hull mostly cancels these steps. A frozen 4f shell overstates the lanthanides' contraction. In our r²SCAN tests against measured cells, insulators' volumes were typically 2% too large with Pr or Nd and 1 to 2% too small with Dy to Tm, against 0.5% too large with Y, La or Lu. Sm's empty 4f level may really lie below the conduction band, and narrow the gap.", "Francium has no stable isotope, so this crystal is radioactive.", "The gap in r²SCAN+rVV10 is usually too narrow, unless a real 4f level lies inside it.", "With spin–orbit coupling a gap in r²SCAN+rVV10 is usually too narrow, so it needn't be nearer the real one than the gap without.", "Its values with spin–orbit coupling are our DFT code's without it, plus the changes that VASP finds in r²SCAN, since our DFT code can't add it with our PAW files that hold 4f electrons in the core."], "structure": {"cell": {"a": 4.193, "b": 16.105, "c": 11.097}, "sites": [["Fr", "4c", 0, 0.2602, 0.25], ["Sm", "4a", 0, 0, 0], ["Zn", "4c", 0, 0.5409, 0.25], ["Se", "4c", 0, 0.9477, 0.25], ["Se", "8f", 0, 0.3815, 0.5621]], "relaxed_in": "r²SCAN+rVV10", "before_relaxation": {"source": "a guess, made by putting other elements into another crystal's structure, with its cell estimated from like compounds, by learned potentials and a fit to DFT's volumes", "space_group": "Cmcm", "cell": {"a": 4.252, "b": 16.216, "c": 11.297}, "sites": [["Fr", "4c", 0, 0.2584, 0.25], ["Sm", "4a", 0, 0, 0], ["Zn", "4c", 0, 0.5395, 0.25], ["Se", "4c", 0, 0.946, 0.25], ["Se", "8f", 0, 0.3822, 0.5631]]}}, "values": {"formation_energy_eV_per_atom": -1.631, "energy_above_hull_meV_per_atom": 0, "band_gap_eV": 2.41, "gap_is_direct": true, "least_direct_gap_eV": 2.41, "density_g_per_cm3": 5.99, "volume_Å3_per_atom": 31.22, "magnetic_order_without_4f_moments": "none", "formation_energy_with_spin_orbit_eV_per_atom": -1.626, "band_gap_with_spin_orbit_eV": 2.28, "least_direct_gap_with_spin_orbit_eV": 2.28, "dimensions_of_bonding": 3, "is_polar": false, "nearest_neighbours_Å": {"Zn–Se": 2.43, "Sm–Se": 2.9, "Fr–Se": 3.68}, "neighbours": {"Fr": "8 Se (2 at 3.68, 4 at 3.73 and 2 at 3.98 Å)", "Sm": "6 Se (2 at 2.90 and 4 at 2.92 Å) [SmSe₆ octahedron]", "Zn": "4 Se (2 at 2.43 and 2 at 2.58 Å) [ZnSe₄ tetrahedron, angles 107 to 118°]", "Se1": "2 Zn at 2.58 Å (109° apart), 2 Sm at 2.90 Å and 2 Fr at 3.68 Å", "Se2": "1 Zn at 2.43 Å, 2 Sm at 2.92 Å and 3 Fr (2 at 3.73 and 1 at 3.98 Å)"}, "shortest_distances_of_other_pairs_Å": {"Sm–Zn": 3.54}, "lowest_mixture_of_other_formulas": [{"formula": "FrSmSe2", "space_group": "R-3m", "share_of_atoms": 0.667, "formation_energy_eV_per_atom": -1.996, "structure_is_by_analogy": true}, {"formula": "ZnSe", "space_group": "F-43m", "share_of_atoms": 0.333, "formation_energy_eV_per_atom": -0.828, "structure_is_from": "the Materials Project"}], "energy_above_that_mixture_meV_per_atom": -25}, "notes_on_the_results": {"notes": ["Through its 6 Se, Sm shares edges with 2 Sm and 4 Zn, and corners with 2 Sm (Sm–Se–Sm 146°). Through its 4 Se, Zn shares edges with 4 Sm, and corners with 2 Zn (Zn–Se–Zn 109°). That count leaves out Fr.", "The formation energy is relative to bcc Fr (a calculated form, as the solid has never been made), rhombohedral Sm, hcp Zn and trigonal Se.", "The relaxed crystal is itself among the listed phases, one built by analogy with a form of CsSmZnSe₃.", "No moments survive from a start with parallel spins.", "The band gap is direct, at Γ.", "In VASP's r²SCAN, the gap with spin–orbit coupling is 2.33 eV, against 2.45 eV without it. Its band edges weren't searched for again with spin–orbit coupling, so its gap with that may be too wide."]}, "run_times": {"relaxation_and_ground_state": ["Our DFT code, r²SCAN+rVV10 single point, 2 runs (12 atoms): 98 s (120 k-points) and 1.7 min (24 k-points, spin-polarised) on 4 vCPUs (Intel Xeon).", "Our DFT code, r²SCAN+rVV10 relaxation (12 atoms, 24 k-points, 7 steps): 5.0 min on 4 vCPUs (Intel Xeon).", "Our DFT code, r²SCAN+rVV10 single point with band energies (12 atoms, 24 k-points, bands at 49 k-points): 22 s on 16 vCPUs (Intel Xeon).", "Our DFT code, r²SCAN+rVV10 single point with band energies (12 atoms, 24 k-points, bands at 8 k-points): 55 s on 4 vCPUs (Intel Xeon)."]}}